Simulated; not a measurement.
{"formula": "Cs2RbInP2", "space_group": "Ibam", "property": "point defect", "of": {"defect": "P vacancy"}, "method": {"name": "HSE06 supercell at one k-point, with the atoms held where r²SCAN+rVV10 left them after a search in PBEsol, and corrected for its size", "program": "VASP 6.6.1, with our DFT code for the band gap and the permittivities, and pydefect 0.10.1 for the correction", "known_error": "Seven anion vacancies' levels were 0.5 eV from measured ones on average."}, "notes": ["Charges from +3 to −1 were calculated, in a supercell of 48 atoms whose images lie 10.4 Å apart. There, at one mean-value k-point, away from Γ, VASP relaxed 13 defect structures with PBEsol, and then, with r²SCAN+rVV10, the best at each charge that the defect held. A relaxation stops, often at its first step in the second functional, once it is predicted to gain under 4 meV more in the first or 8 meV in the second, and that gain is counted. One that runs out of steps may have up to 50 meV left. The size correction (after Kumagai and Oba) uses a static permittivity of 9.5 to 14.1 by axis.", "The remaining notes are on the crystal's structure and ground state.", "The gap in r²SCAN+rVV10 is typically 20 to 30% too narrow, by our tests."], "caution": "Some of these results are doubtful; see the notes after them.", "structure": {"cell": {"a": 7.793, "b": 15.658, "c": 6.931}, "sites": [["Cs", "8j", 0.2345, 0.3218, 0], ["Rb", "4a", 0, 0, 0.25], ["In", "4b", 0.5, 0, 0.25], ["P", "8j", 0.1808, 0.5909, 0]], "relaxed_in": "r²SCAN+rVV10", "starting_structure": "a calculated one from the Alexandria database"}, "values": {"host_band_gap_eV": 1.55, "stable_charges": [2, 1, 0], "transition_levels": [{"charges": "+2/+1", "above_valence_band_eV": 0.23, "below_conduction_band_eV": 1.32}, {"charges": "+1/0", "above_valence_band_eV": 1.34, "below_conduction_band_eV": 0.21}]}, "ground_state": {"method": "r²SCAN+rVV10", "program": "our DFT code", "energy_above_hull_meV_per_atom": 0, "magnetic_order": "none"}, "notes_on_the_results": {"notes": ["VASP then ran HSE06 on five of the defect's structures and on the perfect cell, with the atoms held. Those are the states that were stable in r²SCAN or might become so, and the hybrid hasn't tested any other charge. The valence-band top is the perfect cell's highest level, moved by r²SCAN's step from its k-point to the true top, and the gap of 1.6 eV is HSE06's by our DFT code.", "As the Fermi level rises through the gap, the defect's charge goes from +2 to +1, then 0. (+2/+1) lies 0.23 eV above the valence-band top and 1.32 eV below the conduction-band bottom. (+1/0) lies 1.34 eV above the valence-band top and 0.21 eV below the conduction-band bottom. No negative state was found to be stable in the gap (though the crossing (0/−1) lies only 0.36 eV inside the conduction band).", "Counting from the valence-band top, the study from r²SCAN+rVV10's energies, in the same gap, has (+2/+1) at 0.20 eV; (+1/0) at 1.27 eV.", "At a charge of +2, with one unpaired electron and 64% of the atoms' spin on one P, two In and two Rb, its 2 nearest In (at first 2.65 Å away) move about 0.2 Å outwards. At a charge of +1, its 2 nearest In (at first 2.65 Å away) move about 0.05 Å inwards. At a charge of 0, with one unpaired electron and 62% of the atoms' spin on two Rb and two Cs, its 2 nearest In (at first 2.65 Å away) move about 0.05 Å inwards.", "That near the valence-band top, and at so high a charge, (+2/+1) may not lie in the gap at all, given the error of the correction for the cell's size."]}, "run_times": {"this_property": ["Our DFT code, r²SCAN single point, 2 runs (12 atoms): 11 s (24 k-points) and 16 s (96 k-points) on 4 vCPUs (Intel Xeon).", "Our DFT code, r²SCAN single point with band energies, 3 runs (12 atoms): from 14 s (48 k-points, bands at 4 k-points) to 22 s (24 k-points, bands at 30 k-points) on 4 vCPUs (Intel Xeon), summing to 52 s.", "Our DFT code, HSE06 single point with band energies (12 atoms, 32 k-points, bands at 2 k-points): 1.7 min on 16 vCPUs (AMD EPYC).", "Our DFT code, r²SCAN DFPT Γ-point phonons, permittivity and Born charges with their ground state (12 atoms, 48 k-points, further k-points of its own for the field's response): 43 s on 16 vCPUs (AMD EPYC).", "pydefect, finite-size charge corrections, 18 runs: 2 to 3 s each on 4 vCPUs, summing to 43 s.", "Its runs, timed or not, include those on the perfect crystal, and the semilocal search for the defect's structures."]}}